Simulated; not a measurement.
{"material": "amorphous NdTaO₄ on GaN", "family": "amorphous insulators on GaN and silicon carbide", "design": {"channel": "GaN", "host": "Ta", "guest": "Nd", "share": 0.5, "nitrogen": 0}, "what": "one periodic stack of amorphous NdTaO₄ and GaN(0001), with two interfaces", "formula": "Ga120Nd17Ta17H18N120O77", "method": "Quenched from the melt with the learned potential PET-MAD, and partly relaxed in r²SCAN (our DFT code) with the channel's inner planes held. The barriers use this stack's line-up, HSE06 edges for the channel, and dielectric-dependent PBE0 edges for the vibrating glass. The channel is two mirrored halves, whose backs are capped with hydrogen and face each other across a gap.", "check_against_measurements": {"summary": "Barriers for holes were compared with 18 photoemission values from three groups, mostly of simple oxides on GaN. A change of insulator within one group's values was 0.63 eV off, against 1.03 eV for predicting no change, but among the metal oxides alone it was hardly better than predicting no change. Barriers for electrons failed the same check (1.6 eV off, no better than no change), and oxynitrides, the interface's own dipole and the other properties are unchecked.", "properties": {"barrier for holes": {"bar": "missed, with an error in a change of 0.63 eV, where 0.5 was allowed and predicting no change gives 1.03", "least_change_taken_as_resolved": "0.65 eV"}}, "failed": {"barrier for electrons": "an error in a change of 1.63 eV, against a bar of 0.50 and 1.60 for predicting no change"}}, "known_limit": "Against 12 measured cases on GaN and SiC, ten of this method's conduction edges were within about 0.8 eV, as often high as low. MgO's was about 3 eV too low, and that of an oxide of Al and Ti 1.5 eV too high. So a change in the barrier for electrons between insulators was no better than predicting none. Where our DFT code holds a lanthanide's 4f shell in the core, it uses pslibrary's PAW files with an added f projector. That projector was set by agreement with VASP, so a repeat in VASP isn't wholly independent.", "caveats": ["The learned potential treated Nd as La. DFT has Nd with its 4f shell in the core, so the edges leave out any 4f levels.", "By our own rule, a cell is partly crystallised if its cations' strongest Bragg peak is over half a perfect crystal's. Glassy ones have 0.15 to 0.4 of it, and some lie between.", "The hybrid's gaps of these glasses can miss those of real films by about 2 eV either way. Silica's is 9.9 eV against a measured 8.9 (Afanas'ev and Stesmans, 2000), and MgO's barriers on GaN are 2.3 eV for holes and 0.1 for electrons, against a measured 1.2 and 2.8 (Supardan and colleagues, 2019)."], "against_photoemission": "This very pair wasn't compared. In the check's Ta₂O₅ on GaN, the insulator's conduction edge over the channel's valence edge is 0.78 eV above one group's measured value, and the barrier for holes is 0.44 eV above one group's measured value. This design may miss by another amount.", "quench_ps": 14.1, "partly_crystallised": false, "strongest_bragg_peak_of_the_cations": 0.235, "barriers_ev": {"electrons": 2.216, "holes": 0.544}, "r2scan_gap_at_one_k_point_ev": 2.211, "largest_force_left_ev_angstrom": 0.63, "structure_from_learned_potential": {"lattice_angstrom": [[9.567, 5.524, 0.0], [-9.567, 5.524, 0.0], [0.0, 0.0, 47.315]], "sites_fractional": [["Ga", 0.9994, 0.5013, 0.5936], ["Ga", 0.1623, 0.8333, 0.5903], ["Ga", 0.9991, 0.0005, 0.591], ["Ga", 0.1692, 0.3352, 0.5925], ["Ga", 0.3314, 0.6661, 0.5915], ["Ga", 0.3322, 0.1663, 0.5972], ["Ga", 0.4996, 0.4992, 0.5915], ["Ga", 0.6629, 0.8329, 0.5919], ["Ga", 0.495, 0.9966, 0.5935], ["Ga", 0.6642, 0.3308, 0.5957], ["Ga", 0.832, 0.6664, 0.5924], ["Ga", 0.831, 0.1663, 0.5853], ["N", 0.1635, 0.6654, 0.5785], ["N", 0.3319, 0.0025, 0.5798], ["N", 0.1676, 0.1676, 0.5802], ["N", 0.3333, 0.5007, 0.5787], ["N", 0.4982, 0.8333, 0.5791], ["N", 0.4979, 0.3302, 0.5805], ["N", 0.666, 0.6674, 0.579], ["N", 0.8311, 0.9993, 0.5782], ["N", 0.662, 0.1629, 0.5795], ["N", 0.8311, 0.498, 0.5808], ["N", 0.9964, 0.8331, 0.5783], ["N", 0.9998, 0.3336, 0.5794], ["Ga", 0.1662, 0.6664, 0.5376], ["Ga", 0.3334, 0.0015, 0.5385], ["Ga", 0.1683, 0.1671, 0.5386], ["Ga", 0.3338, 0.5004, 0.5377], ["Ga", 0.4997, 0.8336, 0.5379], ["Ga", 0.4992, 0.3319, 0.539], ["Ga", 0.6666, 0.6665, 0.5378], ["Ga", 0.8331, 0.9985, 0.5367], ["Ga", 0.6639, 0.1663, 0.5376], ["Ga", 0.8327, 0.4993, 0.5388], ["Ga", 0.9994, 0.8328, 0.5374], ["Ga", 0.002, 0.3353, 0.5373], ["N", 0.0, 0.5, 0.5246], ["N", 0.1667, 0.8333, 0.5246], ["N", 0.0, 0.0, 0.5246], ["N", 0.1667, 0.3333, 0.5246], ["N", 0.3333, 0.6667, 0.5246], ["N", 0.3333, 0.1667, 0.5246], ["N", 0.5, 0.5, 0.5246], ["N", 0.6667, 0.8333, 0.5246], ["N", 0.5, 0.0, 0.5246], ["N", 0.6667, 0.3333, 0.5246], ["N", 0.8333, 0.6667, 0.5246], ["N", 0.8333, 0.1667, 0.5246], ["Ga", 0.0, 0.5, 0.4832], ["Ga", 0.1667, 0.8333, 0.4832], ["Ga", 0.0, 0.0, 0.4832], ["Ga", 0.1667, 0.3333, 0.4832], ["Ga", 0.3333, 0.6667, 0.4832], ["Ga", 0.3333, 0.1667, 0.4832], ["Ga", 0.5, 0.5, 0.4832], ["Ga", 0.6667, 0.8333, 0.4832], ["Ga", 0.5, 0.0, 0.4832], ["Ga", 0.6667, 0.3333, 0.4832], ["Ga", 0.8333, 0.6667, 0.4832], ["Ga", 0.8333, 0.1667, 0.4832], ["N", 0.1667, 0.6667, 0.4697], ["N", 0.3333, 1.0, 0.4697], ["N", 0.1667, 0.1667, 0.4697], ["N", 0.3333, 0.5, 0.4697], ["N", 0.5, 0.8333, 0.4697], ["N", 0.5, 0.3333, 0.4697], ["N", 0.6667, 0.6667, 0.4697], ["N", 0.8333, 1.0, 0.4697], ["N", 0.6667, 0.1667, 0.4697], ["N", 0.8333, 0.5, 0.4697], ["N", 0.0, 0.8333, 0.4697], ["N", 1.0, 0.3333, 0.4697], ["Ga", 0.1667, 0.6667, 0.4283], ["Ga", 0.3333, 1.0, 0.4283], ["Ga", 0.1667, 0.1667, 0.4283], ["Ga", 0.3333, 0.5, 0.4283], ["Ga", 0.5, 0.8333, 0.4283], ["Ga", 0.5, 0.3333, 0.4283], ["Ga", 0.6667, 0.6667, 0.4283], ["Ga", 0.8333, 1.0, 0.4283], ["Ga", 0.6667, 0.1667, 0.4283], ["Ga", 0.8333, 0.5, 0.4283], ["Ga", 0.0, 0.8333, 0.4283], ["Ga", 1.0, 0.3333, 0.4283], ["N", 0.0, 0.5, 0.4148], ["N", 0.1667, 0.8333, 0.4148], ["N", 0.0, 0.0, 0.4148], ["N", 0.1667, 0.3333, 0.4148], ["N", 0.3333, 0.6667, 0.4148], ["N", 0.3333, 0.1667, 0.4148], ["N", 0.5, 0.5, 0.4148], ["N", 0.6667, 0.8333, 0.4148], ["N", 0.5, 0.0, 0.4148], ["N", 0.6667, 0.3333, 0.4148], ["N", 0.8333, 0.6667, 0.4148], ["N", 0.8333, 0.1667, 0.4148], ["Ga", 0.0, 0.5, 0.3734], ["Ga", 0.1667, 0.8333, 0.3734], ["Ga", 0.0, 0.0, 0.3734], ["Ga", 0.1667, 0.3333, 0.3734], ["Ga", 0.3333, 0.6667, 0.3734], ["Ga", 0.3333, 0.1667, 0.3734], ["Ga", 0.5, 0.5, 0.3734], ["Ga", 0.6667, 0.8333, 0.3734], ["Ga", 0.5, 0.0, 0.3734], ["Ga", 0.6667, 0.3333, 0.3734], ["Ga", 0.8333, 0.6667, 0.3734], ["Ga", 0.8333, 0.1667, 0.3734], ["N", 0.1667, 0.6667, 0.3599], ["N", 0.3333, 1.0, 0.3599], ["N", 0.1667, 0.1667, 0.3599], ["N", 0.3333, 0.5, 0.3599], ["N", 0.5, 0.8333, 0.3599], ["N", 0.5, 0.3333, 0.3599], ["N", 0.6667, 0.6667, 0.3599], ["N", 0.8333, 1.0, 0.3599], ["N", 0.6667, 0.1667, 0.3599], ["N", 0.8333, 0.5, 0.3599], ["N", 0.0, 0.8333, 0.3599], ["N", 1.0, 0.3333, 0.3599], ["H", 0.3333, 1.0, 0.3383], ["H", 0.1667, 0.1667, 0.3383], ["H", 0.3333, 0.5, 0.3383], ["H", 0.5, 0.8333, 0.3383], ["H", 0.6667, 0.6667, 0.3383], ["H", 0.6667, 0.1667, 0.3383], ["H", 0.8333, 0.5, 0.3383], ["H", 0.0, 0.8333, 0.3383], ["H", 1.0, 0.3333, 0.3383], ["Ga", 0.9967, 0.4969, 0.0009], ["Ga", 0.165, 0.8279, 0.0024], ["Ga", 0.9977, 0.9978, 0.0009], ["Ga", 0.1652, 0.3356, 0.0012], ["Ga", 0.3382, 0.6658, 0.9968], ["Ga", 0.3284, 0.1633, 0.0015], ["Ga", 0.5006, 0.4962, 0.999], ["Ga", 0.6672, 0.8282, 0.002], ["Ga", 0.4946, 0.0001, 0.0024], ["Ga", 0.6621, 0.3279, 0.0002], ["Ga", 0.8315, 0.6656, 0.9995], ["Ga", 0.8295, 0.1618, 0.0015], ["N", 0.1683, 0.6616, 0.0125], ["N", 0.3274, 0.997, 0.0152], ["N", 0.1629, 0.1665, 0.0133], ["N", 0.3345, 0.4998, 0.0131], ["N", 0.5007, 0.8336, 0.0131], ["N", 0.4965, 0.3279, 0.0138], ["N", 0.6651, 0.6618, 0.0141], ["N", 0.8329, 0.9979, 0.0141], ["N", 0.6656, 0.1647, 0.0142], ["N", 0.8291, 0.4975, 0.0128], ["N", 0.9981, 0.8308, 0.014], ["N", 0.9957, 0.3299, 0.0143], ["Ga", 0.1678, 0.6656, 0.0545], ["Ga", 0.3326, 1.0, 0.0559], ["Ga", 0.1663, 0.1669, 0.055], ["Ga", 0.3343, 0.5008, 0.0544], ["Ga", 0.4995, 0.8326, 0.0547], ["Ga", 0.4998, 0.3332, 0.0549], ["Ga", 0.6664, 0.6653, 0.0551], ["Ga", 0.8335, 0.9999, 0.0554], ["Ga", 0.6669, 0.1669, 0.0554], ["Ga", 0.8326, 0.4999, 0.0546], ["Ga", 0.9993, 0.8327, 0.0552], ["Ga", 0.9997, 0.333, 0.0553], ["N", 0.0, 0.5, 0.0684], ["N", 0.1667, 0.8333, 0.0684], ["N", 0.0, 0.0, 0.0684], ["N", 0.1667, 0.3333, 0.0684], ["N", 0.3333, 0.6667, 0.0684], ["N", 0.3333, 0.1667, 0.0684], ["N", 0.5, 0.5, 0.0684], ["N", 0.6667, 0.8333, 0.0684], ["N", 0.5, 0.0, 0.0684], ["N", 0.6667, 0.3333, 0.0684], ["N", 0.8333, 0.6667, 0.0684], ["N", 0.8333, 0.1667, 0.0684], ["Ga", 0.0, 0.5, 0.1098], ["Ga", 0.1667, 0.8333, 0.1098], ["Ga", 0.0, 0.0, 0.1098], ["Ga", 0.1667, 0.3333, 0.1098], ["Ga", 0.3333, 0.6667, 0.1098], ["Ga", 0.3333, 0.1667, 0.1098], ["Ga", 0.5, 0.5, 0.1098], ["Ga", 0.6667, 0.8333, 0.1098], ["Ga", 0.5, 0.0, 0.1098], ["Ga", 0.6667, 0.3333, 0.1098], ["Ga", 0.8333, 0.6667, 0.1098], ["Ga", 0.8333, 0.1667, 0.1098], ["N", 0.1667, 0.6667, 0.1233], ["N", 0.3333, 1.0, 0.1233], ["N", 0.1667, 0.1667, 0.1233], ["N", 0.3333, 0.5, 0.1233], ["N", 0.5, 0.8333, 0.1233], ["N", 0.5, 0.3333, 0.1233], ["N", 0.6667, 0.6667, 0.1233], ["N", 0.8333, 1.0, 0.1233], ["N", 0.6667, 0.1667, 0.1233], ["N", 0.8333, 0.5, 0.1233], ["N", 0.0, 0.8333, 0.1233], ["N", 1.0, 0.3333, 0.1233], ["Ga", 0.1667, 0.6667, 0.1647], ["Ga", 0.3333, 1.0, 0.1647], ["Ga", 0.1667, 0.1667, 0.1647], ["Ga", 0.3333, 0.5, 0.1647], ["Ga", 0.5, 0.8333, 0.1647], ["Ga", 0.5, 0.3333, 0.1647], ["Ga", 0.6667, 0.6667, 0.1647], ["Ga", 0.8333, 1.0, 0.1647], ["Ga", 0.6667, 0.1667, 0.1647], ["Ga", 0.8333, 0.5, 0.1647], ["Ga", 0.0, 0.8333, 0.1647], ["Ga", 1.0, 0.3333, 0.1647], ["N", 0.0, 0.5, 0.1782], ["N", 0.1667, 0.8333, 0.1782], ["N", 0.0, 0.0, 0.1782], ["N", 0.1667, 0.3333, 0.1782], ["N", 0.3333, 0.6667, 0.1782], ["N", 0.3333, 0.1667, 0.1782], ["N", 0.5, 0.5, 0.1782], ["N", 0.6667, 0.8333, 0.1782], ["N", 0.5, 0.0, 0.1782], ["N", 0.6667, 0.3333, 0.1782], ["N", 0.8333, 0.6667, 0.1782], ["N", 0.8333, 0.1667, 0.1782], ["Ga", 0.0, 0.5, 0.2196], ["Ga", 0.1667, 0.8333, 0.2196], ["Ga", 0.0, 0.0, 0.2196], ["Ga", 0.1667, 0.3333, 0.2196], ["Ga", 0.3333, 0.6667, 0.2196], ["Ga", 0.3333, 0.1667, 0.2196], ["Ga", 0.5, 0.5, 0.2196], ["Ga", 0.6667, 0.8333, 0.2196], ["Ga", 0.5, 0.0, 0.2196], ["Ga", 0.6667, 0.3333, 0.2196], ["Ga", 0.8333, 0.6667, 0.2196], ["Ga", 0.8333, 0.1667, 0.2196], ["N", 0.1667, 0.6667, 0.2331], ["N", 0.3333, 1.0, 0.2331], ["N", 0.1667, 0.1667, 0.2331], ["N", 0.3333, 0.5, 0.2331], ["N", 0.5, 0.8333, 0.2331], ["N", 0.5, 0.3333, 0.2331], ["N", 0.6667, 0.6667, 0.2331], ["N", 0.8333, 1.0, 0.2331], ["N", 0.6667, 0.1667, 0.2331], ["N", 0.8333, 0.5, 0.2331], ["N", 0.0, 0.8333, 0.2331], ["N", 1.0, 0.3333, 0.2331], ["H", 0.3333, 1.0, 0.2546], ["H", 0.1667, 0.1667, 0.2546], ["H", 0.3333, 0.5, 0.2546], ["H", 0.5, 0.8333, 0.2546], ["H", 0.6667, 0.6667, 0.2546], ["H", 0.6667, 0.1667, 0.2546], ["H", 0.8333, 0.5, 0.2546], ["H", 0.0, 0.8333, 0.2546], ["H", 1.0, 0.3333, 0.2546], ["Ta", 0.9275, 0.5059, 0.739], ["Nd", 0.3221, 0.8228, 0.806], ["O", 0.338, 0.5094, 0.6787], ["O", 0.5058, 0.3107, 0.9129], ["O", 0.2665, 0.4814, 0.8809], ["O", 0.2225, 0.0718, 0.7923], ["O", 0.0906, 0.7646, 0.8189], ["O", 0.1819, 0.3534, 0.6315], ["O", 0.8375, 0.6793, 0.9604], ["O", 0.005, 0.938, 0.7537], ["O", 0.9394, 0.3233, 0.7469], ["Nd", 0.5243, 0.1817, 0.6679], ["O", 0.9021, 0.3748, 0.9113], ["Ta", 0.134, 0.0946, 0.8243], ["O", 0.4509, 0.7052, 0.8442], ["O", 0.9291, 0.9306, 0.6819], ["Nd", 0.3629, 0.4939, 0.9313], ["O", 0.6568, 0.2964, 0.8604], ["O", 0.809, 0.201, 0.806], ["O", 0.3168, 0.6686, 0.6304], ["O", 0.3778, 0.6798, 0.9588], ["O", 0.7039, 0.0102, 0.8523], ["Ta", 0.7161, 0.1733, 0.8403], ["O", 0.4768, 0.4823, 0.7889], ["O", 0.9485, 0.9671, 0.8134], ["O", 0.5617, 0.5167, 0.8613], ["O", 0.6749, 0.6981, 0.6794], ["Nd", 0.7697, 0.9818, 0.787], ["O", 0.8194, 0.7028, 0.8423], ["O", 0.1539, 0.014, 0.8576], ["Nd", 0.9062, 0.7171, 0.7913], ["O", 0.4635, 0.7328, 0.9004], ["O", 0.1114, 0.5878, 0.7269], ["O", 0.1544, 0.5495, 0.8451], ["O", 0.0785, 0.3066, 0.91], ["O", 0.6566, 0.2943, 0.6326], ["O", 0.9747, 0.9942, 0.6297], ["O", 0.002, 0.8593, 0.9151], ["O", 0.9689, 0.4672, 0.962], ["Ta", 0.2929, 0.8245, 0.6501], ["Nd", 0.0531, 0.7661, 0.8664], ["O", 0.8393, 0.6946, 0.6314], ["O", 0.5292, 0.8267, 0.7877], ["Ta", 0.4822, 0.6446, 0.7734], ["O", 0.4988, 0.3749, 0.6844], ["Nd", 0.3536, 0.4516, 0.8335], ["O", 0.5267, 0.0902, 0.8251], ["O", 0.684, 0.8528, 0.6308], ["O", 0.1637, 0.8316, 0.9627], ["O", 0.5539, 0.094, 0.9115], ["Nd", 0.4911, 0.2512, 0.7879], ["Ta", 0.9763, 0.3193, 0.9433], ["O", 0.8747, 0.6454, 0.7379], ["Ta", 0.5083, 0.5275, 0.6685], ["Nd", 0.814, 0.8193, 0.7238], ["O", 0.7814, 0.0291, 0.7396], ["Nd", 0.3485, 0.8215, 0.7228], ["O", 0.596, 0.0717, 0.7054], ["O", 0.3168, 0.1597, 0.6361], ["O", 0.3221, 0.9394, 0.6815], ["O", 0.6995, 0.8343, 0.9632], ["Ta", 0.4815, 0.1671, 0.9377], ["O", 0.9146, 0.3182, 0.8546], ["O", 0.7696, 0.3594, 0.7178], ["Nd", 0.562, 0.9061, 0.9359], ["O", 0.5095, 0.5111, 0.6303], ["Ta", 0.3218, 0.6879, 0.8725], ["O", 0.155, 0.1793, 0.7141], ["O", 0.4617, 0.9665, 0.6323], ["O", 0.0024, 0.9853, 0.9607], ["O", 0.0231, 0.4887, 0.6317], ["O", 0.8548, 0.5481, 0.8787], ["O", 0.7125, 0.6691, 0.9117], ["O", 0.836, 0.16, 0.961], ["Nd", 0.4095, 0.1261, 0.8689], ["O", 0.7151, 0.4588, 0.812], ["O", 0.2949, 0.577, 0.7916], ["O", 0.1514, 0.8218, 0.6296], ["O", 0.3626, 0.2432, 0.8327], ["O", 0.9493, 0.5279, 0.7786], ["Ta", 0.8216, 0.8325, 0.6495], ["O", 0.6382, 0.3016, 0.9608], ["Ta", 0.7309, 0.1743, 0.7328], ["Ta", 0.1603, 0.4908, 0.6548], ["O", 0.2881, 0.8579, 0.762], ["O", 0.1216, 0.2583, 0.8288], ["O", 0.6928, 0.7412, 0.769], ["O", 0.1484, 0.3544, 0.9621], ["O", 0.0638, 0.3506, 0.6817], ["Ta", 0.1502, 0.9617, 0.942], ["O", 0.6253, 0.1547, 0.7635], ["O", 0.2923, 0.0285, 0.9144], ["O", 0.3118, 0.8507, 0.8635], ["O", 0.2162, 0.6662, 0.6765], ["O", 0.3623, 0.1855, 0.7472], ["Ta", 0.171, 0.1196, 0.7515], ["O", 0.3048, 0.1366, 0.9617], ["O", 0.7728, 0.9271, 0.9108], ["O", 0.4783, 0.0184, 0.9641], ["O", 0.1369, 0.6153, 0.8955], ["Nd", 0.1414, 0.1568, 0.6635], ["Ta", 0.7132, 0.4976, 0.8502], ["Nd", 0.7619, 0.4881, 0.9267], ["O", 0.5061, 0.4825, 0.961], ["Nd", 0.0391, 0.4011, 0.8024], ["O", 0.4181, 0.6324, 0.7366], ["Ta", 0.0546, 0.4244, 0.8819], ["Nd", 0.1735, 0.4043, 0.7262], ["O", 0.1426, 0.2561, 0.7682], ["Ta", 0.8216, 0.8223, 0.9355], ["Nd", 0.6774, 0.7855, 0.8688]]}, "structure_after_r2scan": {"lattice_angstrom": [[9.567, 5.524, 0.0], [-9.567, 5.524, 0.0], [0.0, 0.0, 47.315]], "sites_fractional": [["Ga", 0.0031, 0.5024, 0.5938], ["Ga", 0.1679, 0.8349, 0.5923], ["Ga", 0.0029, 0.002, 0.5921], ["Ga", 0.1724, 0.3356, 0.592], ["Ga", 0.3361, 0.6676, 0.5916], ["Ga", 0.336, 0.1679, 0.5983], ["Ga", 0.5038, 0.5013, 0.5924], ["Ga", 0.6675, 0.835, 0.593], ["Ga", 0.4997, 0.9988, 0.5934], ["Ga", 0.6681, 0.3319, 0.5958], ["Ga", 0.836, 0.6695, 0.5937], ["Ga", 0.8337, 0.1675, 0.5863], ["N", 0.1677, 0.6676, 0.5789], ["N", 0.3352, 0.0038, 0.5802], ["N", 0.1711, 0.1679, 0.5802], ["N", 0.3375, 0.5021, 0.5787], ["N", 0.503, 0.8347, 0.5791], ["N", 0.5012, 0.332, 0.5809], ["N", 0.6703, 0.6698, 0.5794], ["N", 0.8349, 0.001, 0.5786], ["N", 0.6655, 0.1643, 0.579], ["N", 0.8353, 0.5014, 0.5811], ["N", 0.0021, 0.8349, 0.5793], ["N", 0.0026, 0.3347, 0.5793], ["Ga", 0.1667, 0.6671, 0.5381], ["Ga", 0.3335, 0.0015, 0.539], ["Ga", 0.1686, 0.1668, 0.5388], ["Ga", 0.3346, 0.5007, 0.5378], ["Ga", 0.5006, 0.8339, 0.5381], ["Ga", 0.4993, 0.332, 0.5394], ["Ga", 0.6673, 0.6669, 0.5383], ["Ga", 0.8334, 0.9986, 0.5373], ["Ga", 0.6645, 0.1664, 0.5377], ["Ga", 0.8331, 0.5001, 0.5392], ["Ga", 0.0002, 0.833, 0.5382], ["Ga", 0.0019, 0.3352, 0.5375], ["N", 0.0, 0.5, 0.5246], ["N", 0.1667, 0.8333, 0.5246], ["N", 0.0, 0.0, 0.5246], ["N", 0.1667, 0.3333, 0.5246], ["N", 0.3333, 0.6667, 0.5246], ["N", 0.3333, 0.1667, 0.5246], ["N", 0.5, 0.5, 0.5246], ["N", 0.6667, 0.8333, 0.5246], ["N", 0.5, 0.0, 0.5246], ["N", 0.6667, 0.3333, 0.5246], ["N", 0.8333, 0.6667, 0.5246], ["N", 0.8333, 0.1667, 0.5246], ["Ga", 0.0, 0.5, 0.4832], ["Ga", 0.1667, 0.8333, 0.4832], ["Ga", 0.0, 0.0, 0.4832], ["Ga", 0.1667, 0.3333, 0.4832], ["Ga", 0.3333, 0.6667, 0.4832], ["Ga", 0.3333, 0.1667, 0.4832], ["Ga", 0.5, 0.5, 0.4832], ["Ga", 0.6667, 0.8333, 0.4832], ["Ga", 0.5, 0.0, 0.4832], ["Ga", 0.6667, 0.3333, 0.4832], ["Ga", 0.8333, 0.6667, 0.4832], ["Ga", 0.8333, 0.1667, 0.4832], ["N", 0.1667, 0.6667, 0.4697], ["N", 0.3333, 1.0, 0.4697], ["N", 0.1667, 0.1667, 0.4697], ["N", 0.3333, 0.5, 0.4697], ["N", 0.5, 0.8333, 0.4697], ["N", 0.5, 0.3333, 0.4697], ["N", 0.6667, 0.6667, 0.4697], ["N", 0.8333, 1.0, 0.4697], ["N", 0.6667, 0.1667, 0.4697], ["N", 0.8333, 0.5, 0.4697], ["N", 0.0, 0.8333, 0.4697], ["N", 1.0, 0.3333, 0.4697], ["Ga", 0.1667, 0.6667, 0.4283], ["Ga", 0.3333, 1.0, 0.4283], ["Ga", 0.1667, 0.1667, 0.4283], ["Ga", 0.3333, 0.5, 0.4283], ["Ga", 0.5, 0.8333, 0.4283], ["Ga", 0.5, 0.3333, 0.4283], ["Ga", 0.6667, 0.6667, 0.4283], ["Ga", 0.8333, 1.0, 0.4283], ["Ga", 0.6667, 0.1667, 0.4283], ["Ga", 0.8333, 0.5, 0.4283], ["Ga", 0.0, 0.8333, 0.4283], ["Ga", 1.0, 0.3333, 0.4283], ["N", 0.0, 0.5, 0.4148], ["N", 0.1667, 0.8333, 0.4148], ["N", 0.0, 0.0, 0.4148], ["N", 0.1667, 0.3333, 0.4148], ["N", 0.3333, 0.6667, 0.4148], ["N", 0.3333, 0.1667, 0.4148], ["N", 0.5, 0.5, 0.4148], ["N", 0.6667, 0.8333, 0.4148], ["N", 0.5, 0.0, 0.4148], ["N", 0.6667, 0.3333, 0.4148], ["N", 0.8333, 0.6667, 0.4148], ["N", 0.8333, 0.1667, 0.4148], ["Ga", 0.0, 0.5, 0.3734], ["Ga", 0.1667, 0.8333, 0.3734], ["Ga", 0.0, 0.0, 0.3734], ["Ga", 0.1667, 0.3333, 0.3734], ["Ga", 0.3333, 0.6667, 0.3734], ["Ga", 0.3333, 0.1667, 0.3734], ["Ga", 0.5, 0.5, 0.3734], ["Ga", 0.6667, 0.8333, 0.3734], ["Ga", 0.5, 0.0, 0.3734], ["Ga", 0.6667, 0.3333, 0.3734], ["Ga", 0.8333, 0.6667, 0.3734], ["Ga", 0.8333, 0.1667, 0.3734], ["N", 0.1667, 0.6667, 0.3599], ["N", 0.3333, 1.0, 0.3599], ["N", 0.1667, 0.1667, 0.3599], ["N", 0.3333, 0.5, 0.3599], ["N", 0.5, 0.8333, 0.3599], ["N", 0.5, 0.3333, 0.3599], ["N", 0.6667, 0.6667, 0.3599], ["N", 0.8333, 1.0, 0.3599], ["N", 0.6667, 0.1667, 0.3599], ["N", 0.8333, 0.5, 0.3599], ["N", 0.0, 0.8333, 0.3599], ["N", 1.0, 0.3333, 0.3599], ["H", 0.3333, 1.0, 0.3383], ["H", 0.1667, 0.1667, 0.3383], ["H", 0.3333, 0.5, 0.3383], ["H", 0.5, 0.8333, 0.3383], ["H", 0.6667, 0.6667, 0.3383], ["H", 0.6667, 0.1667, 0.3383], ["H", 0.8333, 0.5, 0.3383], ["H", 0.0, 0.8333, 0.3383], ["H", 1.0, 0.3333, 0.3383], ["Ga", 0.9964, 0.4997, 0.0014], ["Ga", 0.1661, 0.8306, 0.0015], ["Ga", 0.9993, 0.9991, 0.0], ["Ga", 0.1656, 0.3385, 0.0007], ["Ga", 0.3388, 0.6691, 0.997], ["Ga", 0.3308, 0.1658, 0.0002], ["Ga", 0.4975, 0.4969, 0.9971], ["Ga", 0.6684, 0.8297, 0.0009], ["Ga", 0.4973, 0.002, 0.0012], ["Ga", 0.6625, 0.3286, 0.9996], ["Ga", 0.8309, 0.6662, 0.9994], ["Ga", 0.8311, 0.1637, 0.0006], ["N", 0.1686, 0.6647, 0.0126], ["N", 0.3298, 0.9992, 0.0145], ["N", 0.1646, 0.1684, 0.0126], ["N", 0.3344, 0.5024, 0.0131], ["N", 0.5027, 0.8358, 0.0129], ["N", 0.4973, 0.3306, 0.0131], ["N", 0.6636, 0.6619, 0.0135], ["N", 0.8346, 0.9993, 0.0136], ["N", 0.6671, 0.1662, 0.0139], ["N", 0.8283, 0.4985, 0.0132], ["N", 0.9989, 0.8324, 0.0136], ["N", 0.996, 0.3321, 0.0143], ["Ga", 0.168, 0.6663, 0.0544], ["Ga", 0.333, 0.0003, 0.0553], ["Ga", 0.1665, 0.1671, 0.0545], ["Ga", 0.3345, 0.5012, 0.0541], ["Ga", 0.5, 0.8332, 0.0544], ["Ga", 0.4998, 0.3337, 0.0543], ["Ga", 0.6657, 0.6651, 0.0545], ["Ga", 0.8336, 0.0, 0.0549], ["Ga", 0.667, 0.1671, 0.055], ["Ga", 0.8321, 0.4998, 0.0546], ["Ga", 0.9994, 0.8329, 0.0548], ["Ga", 0.9995, 0.3329, 0.0551], ["N", 0.0, 0.5, 0.0684], ["N", 0.1667, 0.8333, 0.0684], ["N", 0.0, 0.0, 0.0684], ["N", 0.1667, 0.3333, 0.0684], ["N", 0.3333, 0.6667, 0.0684], ["N", 0.3333, 0.1667, 0.0684], ["N", 0.5, 0.5, 0.0684], ["N", 0.6667, 0.8333, 0.0684], ["N", 0.5, 0.0, 0.0684], ["N", 0.6667, 0.3333, 0.0684], ["N", 0.8333, 0.6667, 0.0684], ["N", 0.8333, 0.1667, 0.0684], ["Ga", 0.0, 0.5, 0.1098], ["Ga", 0.1667, 0.8333, 0.1098], ["Ga", 0.0, 0.0, 0.1098], ["Ga", 0.1667, 0.3333, 0.1098], ["Ga", 0.3333, 0.6667, 0.1098], ["Ga", 0.3333, 0.1667, 0.1098], ["Ga", 0.5, 0.5, 0.1098], ["Ga", 0.6667, 0.8333, 0.1098], ["Ga", 0.5, 0.0, 0.1098], ["Ga", 0.6667, 0.3333, 0.1098], ["Ga", 0.8333, 0.6667, 0.1098], ["Ga", 0.8333, 0.1667, 0.1098], ["N", 0.1667, 0.6667, 0.1233], ["N", 0.3333, 1.0, 0.1233], ["N", 0.1667, 0.1667, 0.1233], ["N", 0.3333, 0.5, 0.1233], ["N", 0.5, 0.8333, 0.1233], ["N", 0.5, 0.3333, 0.1233], ["N", 0.6667, 0.6667, 0.1233], ["N", 0.8333, 1.0, 0.1233], ["N", 0.6667, 0.1667, 0.1233], ["N", 0.8333, 0.5, 0.1233], ["N", 0.0, 0.8333, 0.1233], ["N", 1.0, 0.3333, 0.1233], ["Ga", 0.1667, 0.6667, 0.1647], ["Ga", 0.3333, 1.0, 0.1647], ["Ga", 0.1667, 0.1667, 0.1647], ["Ga", 0.3333, 0.5, 0.1647], ["Ga", 0.5, 0.8333, 0.1647], ["Ga", 0.5, 0.3333, 0.1647], ["Ga", 0.6667, 0.6667, 0.1647], ["Ga", 0.8333, 1.0, 0.1647], ["Ga", 0.6667, 0.1667, 0.1647], ["Ga", 0.8333, 0.5, 0.1647], ["Ga", 0.0, 0.8333, 0.1647], ["Ga", 1.0, 0.3333, 0.1647], ["N", 0.0, 0.5, 0.1782], ["N", 0.1667, 0.8333, 0.1782], ["N", 0.0, 0.0, 0.1782], ["N", 0.1667, 0.3333, 0.1782], ["N", 0.3333, 0.6667, 0.1782], ["N", 0.3333, 0.1667, 0.1782], ["N", 0.5, 0.5, 0.1782], ["N", 0.6667, 0.8333, 0.1782], ["N", 0.5, 0.0, 0.1782], ["N", 0.6667, 0.3333, 0.1782], ["N", 0.8333, 0.6667, 0.1782], ["N", 0.8333, 0.1667, 0.1782], ["Ga", 0.0, 0.5, 0.2196], ["Ga", 0.1667, 0.8333, 0.2196], ["Ga", 0.0, 0.0, 0.2196], ["Ga", 0.1667, 0.3333, 0.2196], ["Ga", 0.3333, 0.6667, 0.2196], ["Ga", 0.3333, 0.1667, 0.2196], ["Ga", 0.5, 0.5, 0.2196], ["Ga", 0.6667, 0.8333, 0.2196], ["Ga", 0.5, 0.0, 0.2196], ["Ga", 0.6667, 0.3333, 0.2196], ["Ga", 0.8333, 0.6667, 0.2196], ["Ga", 0.8333, 0.1667, 0.2196], ["N", 0.1667, 0.6667, 0.2331], ["N", 0.3333, 1.0, 0.2331], ["N", 0.1667, 0.1667, 0.2331], ["N", 0.3333, 0.5, 0.2331], ["N", 0.5, 0.8333, 0.2331], ["N", 0.5, 0.3333, 0.2331], ["N", 0.6667, 0.6667, 0.2331], ["N", 0.8333, 1.0, 0.2331], ["N", 0.6667, 0.1667, 0.2331], ["N", 0.8333, 0.5, 0.2331], ["N", 0.0, 0.8333, 0.2331], ["N", 1.0, 0.3333, 0.2331], ["H", 0.3333, 1.0, 0.2546], ["H", 0.1667, 0.1667, 0.2546], ["H", 0.3333, 0.5, 0.2546], ["H", 0.5, 0.8333, 0.2546], ["H", 0.6667, 0.6667, 0.2546], ["H", 0.6667, 0.1667, 0.2546], ["H", 0.8333, 0.5, 0.2546], ["H", 0.0, 0.8333, 0.2546], ["H", 1.0, 0.3333, 0.2546], ["Ta", 0.9444, 0.5355, 0.7487], ["Nd", 0.2457, 0.7611, 0.8024], ["O", 0.3437, 0.4942, 0.678], ["O", 0.5342, 0.3141, 0.9113], ["O", 0.2393, 0.4899, 0.8707], ["O", 0.2437, 0.1035, 0.7909], ["O", 0.0866, 0.8376, 0.8171], ["O", 0.191, 0.3538, 0.6305], ["O", 0.8324, 0.6762, 0.9604], ["O", 0.0548, 0.9699, 0.7462], ["O", 0.9572, 0.3357, 0.7507], ["Nd", 0.539, 0.1821, 0.6677], ["O", 0.886, 0.3722, 0.912], ["Ta", 0.1114, 0.0536, 0.8204], ["O", 0.462, 0.7002, 0.8423], ["O", 0.9357, 0.9464, 0.6833], ["Nd", 0.3418, 0.5093, 0.9307], ["O", 0.6754, 0.2974, 0.8617], ["O", 0.8187, 0.1998, 0.8056], ["O", 0.3327, 0.672, 0.6305], ["O", 0.3748, 0.6899, 0.9588], ["O", 0.7192, 0.004, 0.8504], ["Ta", 0.7397, 0.1758, 0.8415], ["O", 0.4874, 0.4876, 0.7906], ["O", 0.9218, 0.9556, 0.8079], ["O", 0.5726, 0.5191, 0.8628], ["O", 0.6852, 0.7054, 0.6811], ["Nd", 0.701, 0.9672, 0.789], ["O", 0.8273, 0.7044, 0.8474], ["O", 0.1663, 0.0285, 0.8567], ["Nd", 0.8709, 0.7167, 0.797], ["O", 0.4542, 0.7261, 0.8989], ["O", 0.0954, 0.5803, 0.7247], ["O", 0.1339, 0.6046, 0.8442], ["O", 0.0986, 0.3695, 0.9109], ["O", 0.6707, 0.2939, 0.6321], ["O", 0.9825, 0.0001, 0.6307], ["O", 0.0075, 0.8624, 0.9138], ["O", 0.9667, 0.4779, 0.9625], ["Ta", 0.3148, 0.8257, 0.6512], ["Nd", 0.0697, 0.7825, 0.8662], ["O", 0.8494, 0.7049, 0.6324], ["O", 0.471, 0.8056, 0.7814], ["Ta", 0.463, 0.6298, 0.7732], ["O", 0.5337, 0.3825, 0.6825], ["Nd", 0.3649, 0.4329, 0.8342], ["O", 0.5581, 0.101, 0.8246], ["O", 0.6934, 0.86, 0.6317], ["O", 0.1663, 0.8343, 0.9618], ["O", 0.5535, 0.0805, 0.9096], ["Nd", 0.5173, 0.2536, 0.7896], ["Ta", 0.9753, 0.3333, 0.9435], ["O", 0.8856, 0.6687, 0.7471], ["Ta", 0.5238, 0.5297, 0.6693], ["Nd", 0.8434, 0.857, 0.7284], ["O", 0.7978, 0.0406, 0.744], ["Nd", 0.3207, 0.7885, 0.725], ["O", 0.6804, 0.1571, 0.7023], ["O", 0.3237, 0.1619, 0.6371], ["O", 0.3617, 0.9372, 0.684], ["O", 0.6984, 0.8341, 0.9622], ["Ta", 0.4872, 0.1633, 0.9354], ["O", 0.9356, 0.3235, 0.8537], ["O", 0.7613, 0.3805, 0.7409], ["Nd", 0.5583, 0.8963, 0.9342], ["O", 0.5244, 0.5214, 0.6308], ["Ta", 0.3255, 0.6965, 0.8674], ["O", 0.1957, 0.2091, 0.7113], ["O", 0.4768, 0.9714, 0.6321], ["O", 0.0054, 0.9835, 0.9598], ["O", 0.0368, 0.4941, 0.6314], ["O", 0.8903, 0.5408, 0.8759], ["O", 0.7302, 0.6692, 0.91], ["O", 0.8422, 0.1662, 0.9607], ["Nd", 0.4247, 0.117, 0.8653], ["O", 0.7325, 0.4738, 0.8133], ["O", 0.2837, 0.5529, 0.795], ["O", 0.1726, 0.8279, 0.6317], ["O", 0.4261, 0.2662, 0.8331], ["O", 0.0033, 0.5607, 0.7864], ["Ta", 0.8278, 0.8393, 0.6516], ["O", 0.6384, 0.3043, 0.9606], ["Ta", 0.7547, 0.1944, 0.7382], ["Ta", 0.1705, 0.4896, 0.6546], ["O", 0.2278, 0.8243, 0.7599], ["O", 0.1352, 0.2363, 0.8246], ["O", 0.6743, 0.7512, 0.7698], ["O", 0.148, 0.362, 0.9623], ["O", 0.0646, 0.3429, 0.6791], ["Ta", 0.1568, 0.9655, 0.9406], ["O", 0.6128, 0.1112, 0.7644], ["O", 0.2993, 0.0353, 0.9127], ["O", 0.3238, 0.8644, 0.8566], ["O", 0.2299, 0.6616, 0.6771], ["O", 0.4005, 0.2033, 0.7468], ["Ta", 0.2125, 0.1491, 0.7495], ["O", 0.3123, 0.1368, 0.9606], ["O", 0.7662, 0.9194, 0.9104], ["O", 0.4899, 0.02, 0.9629], ["O", 0.1593, 0.6526, 0.8968], ["Nd", 0.147, 0.1659, 0.6635], ["Ta", 0.7208, 0.4903, 0.8522], ["Nd", 0.7613, 0.4866, 0.9279], ["O", 0.4833, 0.4812, 0.9592], ["Nd", 0.0521, 0.3657, 0.7986], ["O", 0.3866, 0.6036, 0.7367], ["Ta", 0.04, 0.4645, 0.8811], ["Nd", 0.1684, 0.4028, 0.724], ["O", 0.1718, 0.285, 0.7641], ["Ta", 0.8263, 0.8228, 0.9346], ["Nd", 0.674, 0.7734, 0.8696]]}, "definitions": "The barrier for holes is the channel's valence edge less the insulator's, and that for electrons is the insulator's conduction edge less the channel's. By our own rule, the glass's valence edge passes over one filled level for every 20 anions, which in oxides usually puts it 0.2 to 0.7 eV under the highest, and with nitrogen can put it further. Its conduction edge passes over up to as many empty levels that are spread over fewer than ten atoms.", "run_times": ["r²SCAN and HSE06 on the channel's crystal in our DFT code (4 atoms): 11 s on 16 vCPUs (Intel Xeon).", "melt, quench and vibrations of the glass with PET-MAD, 6 runs (96 atoms): 1,132 to 1,671 s each on 4 vCPUs (AMD EPYC, Intel Xeon).", "r²SCAN relaxation of the glass in our DFT code, 6 runs (96 atoms): 250 to 911 s each on 16 vCPUs (AMD EPYC, Intel Xeon).", "levels of the glass in our DFT code, once with HSE06 and twice with dielectric-dependent PBE0, 6 runs (96 atoms): 304 to 389 s each on 16 vCPUs (Intel Xeon).", "melt and quench of the insulator on the channel with PET-MAD, 10 runs (279 atoms): 977 to 1,792 s each on 16 vCPUs (AMD EPYC).", "r²SCAN relaxation of the stack in our DFT code, 10 runs (369 atoms): 523 to 951 s each on 16 vCPUs (AMD EPYC, Intel Xeon)."]}